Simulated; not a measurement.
{"formula": "Ta2Zn3Al", "space_group": "P6_3/mmc", "property": "relaxed structure and formation energy", "method": {"name": "r²SCAN", "program": "dft", "known_error": "On alloys and other crystals with few anions or none in our tests, it missed measured formation enthalpies by 0.05 eV per atom and volumes by 1.5% on average. Its competing phases and elements may have used one too. Put on one zero, their energies agreed within 0.13 meV per atom in nine of ten, but about one magnetic run in fifty ended in another state."}, "notes": ["A learned potential took the relaxation's first steps, and DFT finished it. No distortion of lower symmetry was looked for, except any that an order of spins or orbitals brings, so the crystal may be unstable against one.", "The values with spin–orbit coupling rest on a further run, with no atom moved. All the others leave it out.", "The hull is built from a list of measured and predicted phases of these elements, in the same method. Most of those were relaxed by a learned potential and then loosely by DFT, which in a few left the potential's cell as it was.", "In our tests the cohesive energies of 22 transition metals missed by 0.4 eV per atom on average, and a compound carries its elements' errors in proportion.", "The states at the Fermi level are averaged over about 0.1 eV.", "The formation energy is relative to bcc Ta, hcp Zn and fcc Al.", "Our list of phases has no other structure of this formula, so none was compared."], "values": {"formation_energy_eV_per_atom": -0.256, "energy_above_hull_meV_per_atom": 0, "cohesive_energy_eV_per_atom": 4.24, "band_gap_eV": 0.0, "states_at_fermi_level_per_eV_per_atom": 0.4, "unenhanced_sommerfeld_coefficient_mJ_per_K2_per_mol_of_atoms": 0.94, "density_g_per_cm3": 10.99, "volume_Å3_per_atom": 14.73, "magnetic_order": "none", "formation_energy_with_spin_orbit_eV_per_atom": -0.258, "band_gap_with_spin_orbit_eV": 0.0, "states_at_fermi_level_with_spin_orbit_per_eV_per_atom": 0.41, "dimensions_of_bonding": 3, "is_polar": false, "nearest_neighbours_Å": {"Zn–Zn": 2.41, "Zn–Al": 2.53, "Ta–Zn": 2.92}, "neighbours": {"Ta": "9 Zn (6 at 2.92 and 3 at 2.93 Å), 3 Al at 2.93 Å and 4 Ta (1 at 3.04 and 3 at 3.07 Å)", "Zn": "4 Zn (2 at 2.41 and 2 at 2.58 Å), 2 Al at 2.53 Å and 6 Ta (4 at 2.92 and 2 at 2.93 Å) [icosahedron]", "Al": "6 Zn at 2.53 Å and 6 Ta at 2.93 Å [icosahedron]"}, "lowest_mixture_of_other_formulas": [{"formula": "TaZn2", "space_group": "P6_3/mmc", "share_of_atoms": 0.5, "formation_energy_eV_per_atom": -0.16, "structure_is_from": "the Materials Project"}, {"formula": "TaZnAl", "space_group": "Cmcm", "share_of_atoms": 0.5, "formation_energy_eV_per_atom": -0.339, "structure_is_from": "our own calculations"}], "energy_above_that_mixture_meV_per_atom": -6}, "structure": {"cell": {"a": 4.991, "c": 8.192}, "sites": [["Ta", "4f", "1/3", "2/3", 0.0646], ["Zn", "6h", 0.8275, 0.655, 0.25], ["Al", "2a", 0, 0, 0]], "relaxed_in": "r²SCAN", "before_relaxation": {"source": "a guess, made by putting other elements into another crystal's structure, and relaxing or resizing it with learned potentials", "space_group": "P6_3/mmc", "cell": {"a": 4.987, "c": 8.196}, "sites": [["Ta", "4f", "1/3", "2/3", 0.0641], ["Zn", "6h", 0.8273, 0.6546, 0.25], ["Al", "2a", 0, 0, 0]]}}, "notes_on_the_results": {"notes": ["The relaxed crystal is itself among the listed phases, one built by analogy with a form of Ta₂Be₃Al.", "No lower state came from starting with parallel spins."]}, "run_times": {"relaxation_and_ground_state": ["The learned potential PET-MAD, first guess at the structure, which DFT may not use (12 atoms): 12 s on 4 vCPUs (AMD EPYC).", "r²SCAN single point, 5 runs (12 atoms): from 8 s (75 k-points, spin-polarised) to 18 s (600 k-points) on 4 vCPUs (AMD EPYC), summing to 60 s.", "r²SCAN relaxation (12 atoms, 320 k-points, 5 steps): 11 s on 16 vCPUs (AMD EPYC).", "r²SCAN single point with band energies (12 atoms, 320 k-points, bands at 125 k-points): 9 s on 16 vCPUs (AMD EPYC).", "r²SCAN single point with density of states (12 atoms, 144 k-points, 1,152-point k-mesh for the density of states): 16 s on 4 vCPUs (AMD EPYC).", "r²SCAN+SOC single point with density of states (12 atoms, 144 k-points, 1,152-point k-mesh for the density of states): 17 s on 16 vCPUs (AMD EPYC).", "Together these used 16 vCPU-minutes."]}}